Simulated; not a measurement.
{"formula": "Y2Te3", "space_group": "R-3m", "property": "point defect", "of": {"defect": "I on Te's site", "site": ["Te", "6c", 0, 0, 0.2196]}, "method": {"name": "HSE06 supercell at one k-point, with the atoms held where r²SCAN+rVV10 left them after a search in PBEsol, and corrected for its size", "program": "VASP 6.6.1, with our DFT code for the band gap and the permittivities, and pydefect 0.10.1 for the correction"}, "notes": ["Charges from +1 to −1 were calculated, in a supercell of 50 atoms whose images lie 11.5 Å apart. There, at one mean-value k-point, away from Γ, VASP relaxed eleven defect structures with PBEsol, and then, with r²SCAN+rVV10, the best at each charge that the defect held. A relaxation stops, often at its first step in the second functional, once it is predicted to gain under 4 meV more in the first or 8 meV in the second, and that gain is counted. One that runs out of steps may have up to 50 meV left. The size correction (after Kumagai and Oba) uses a static permittivity of 7.7 to 17.2 by axis. Of two sites it is on the one that is lowest at a charge of +1, by 0.96 eV in PBEsol. Its other charges were started only there, and on another site its levels may differ.", "Only the nearest neighbours are listed, so longer bonds may be left out.", "A shallow level's depth isn't the hybrid's own, since the model takes its mass and permittivity from the study in r²SCAN.", "The remaining notes are on the crystal's structure and ground state.", "The gap in r²SCAN+rVV10 is typically 20 to 30% too narrow, by our tests.", "With spin–orbit coupling a gap in r²SCAN+rVV10 is usually too narrow, so it needn't be nearer the real one than the gap without."], "caution": "Some of these results are doubtful; see the notes after them.", "structure": {"cell": {"a": 4.365, "c": 31.413}, "sites": [["Y", "6c", 0, 0, 0.3969], ["Te", "3a", 0, 0, 0], ["Te", "6c", 0, 0, 0.2196]], "relaxed_in": "r²SCAN+rVV10", "starting_structure": "a calculated one from the Alexandria database"}, "values": {"host_band_gap_eV": 1.51, "stable_charges": [1, 0], "further_charges_may_be_stable": true, "transition_levels": [{"charges": "+1/0", "above_valence_band_eV": 1.47, "below_conduction_band_eV": 0.04, "kind": "shallow donor"}]}, "ground_state": {"method": "r²SCAN+rVV10", "program": "our DFT code", "energy_above_hull_meV_per_atom": 74, "magnetic_order": "none"}, "notes_on_the_results": {"notes": ["VASP then ran HSE06 on two of the defect's structures and on the perfect cell, with the atoms held. Those are the states that were stable in r²SCAN or might become so, and the hybrid hasn't tested any other charge. The valence-band top is the perfect cell's highest level, moved by r²SCAN's step from its k-point to the true top, and the gap of 1.5 eV is HSE06's by our DFT code. These values leave out spin–orbit coupling, which narrows the ground state's gap by 0.21 eV.", "As the Fermi level rises through the gap, the defect's charge goes from +1 to 0. (+1/0) is shallow: no deeper state of its electron was found, and a hydrogen-like model with a calculated band mass of 0.46 free-electron masses binds it by roughly 0.036 eV. No negative state was found to be stable in the gap.", "Counting from the valence-band top, the study from r²SCAN+rVV10's energies, in the same gap, has (+1/0) shallow, about 0.036 eV from the conduction-band bottom by a hydrogen-like model.", "At a charge of +1, it has 3 Y at 3.11 Å, where Te had 3 Y at 2.97 Å.", "In HSE06 some of the charge is in a band at a charge of 0, so that state is left out.", "At a charge of −1 the extra electrons spread widely from each of the search's usual starting structures that settled in PBEsol, whose conduction band lies too low. So four distorted starting structures were relaxed again at a k-point where that band lies 0.17 eV higher. None gave a settled structure with those electrons localised in the gap. A DX centre isn't ruled out.", "These further numbers aren't settled. A state at a charge of 0 isn't counted, since some of the charge is in a band. If it is counted, then by HSE06's own states, at +1 and 0, (+1/0) lies 0.02 eV below the conduction-band bottom. The energy of so spread an electron depends on the cell. At its one k-point, the perfect crystal's lowest empty level lies 0.26 eV above the conduction-band bottom, and the electron gains up to 0.08 eV by exchange with itself.", "The remaining notes are on the crystal's structure and ground state.", "The crystal lies 74 meV per atom above another structure of this formula, one from the Materials Project in space group Fddd."], "on_the_method": {"known_error": "Twenty donors' levels were 0.13 eV from measured ones on average, but the eight deeper than 0.1 eV were 0.3 off and the worst 1.2."}}, "run_times": {"this_property": ["Our DFT code, r²SCAN single point, 2 runs (5 atoms): 5 s (64 k-points) and 9 s (338 k-points) on 4 vCPUs (Intel Xeon).", "Our DFT code, r²SCAN single point with band energies, 4 runs (5 atoms): from 7 s (64 k-points, bands at 19 k-points) to 9 s (64 k-points, bands at 49 k-points) on 4 vCPUs (Intel Xeon), summing to 31 s.", "Our DFT code, HSE06 single point with band energies (5 atoms, 100 k-points, bands at 4 k-points): 80 s on 16 vCPUs (Intel Xeon).", "Our DFT code, r²SCAN DFPT Γ-point phonons, permittivity and Born charges with their ground state (5 atoms, 100 k-points, 500-point k-mesh for the density and further k-points of its own for the field's response): 71 s on 16 vCPUs (Intel Xeon).", "pydefect, finite-size charge corrections, 11 runs: 2 to 3 s each on 4 vCPUs (AMD EPYC), summing to 24 s.", "Its runs, timed or not, include those on the perfect crystal, and the semilocal search for the defect's structures."]}}